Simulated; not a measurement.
{"formula": "LiRh", "space_group": "P-6m2", "property": "phonon-limited electrical resistivity", "method": {"name": "An attempt at harmonic phonons and their coupling to each spin's electrons by linear response in PBEsol, without spin–orbit coupling", "program": "dft", "known_error": "It leaves out magnons and disorder of the spins, and in our tests it gave 0.24 to 0.79 times the measured resistivities of seven magnets that are ordered at 300 K, and Fe's current a polarisation of 21%, against 77% measured in a film (arXiv:2412.20531)."}, "notes": ["It's in PBEsol since we don't run r²SCAN's linear response on magnets."], "caution": "The crystal's structure or ground state is in some doubt; see the notes after the results.", "structure": {"cell": {"a": 2.646, "c": 4.328}, "sites": [["Li", "1a", 0, 0, 0], ["Rh", "1d", "1/3", "2/3", 0.5]], "relaxed_in": "r²SCAN", "starting_structure": "a calculated one from the Materials Project"}, "values": {"resistivity_300K_microohm_cm": null}, "ground_state": {"method": "r²SCAN", "program": "dft", "energy_above_hull_meV_per_atom": 0, "magnetic_order": "antiferromagnetic", "kind_of_order_is_decided_in_this_method": false}, "notes_on_the_results": {"notes": ["No value is given. PBEsol loses its moments, so the response would be of another state than the ground state's. Either state may be the real one.", "The remaining notes are on the crystal's structure and ground state.", "The magnetic order is undecided, since the lowest states are too close to rank with confidence. DFT often gives a metal weak moments that the real one lacks, so this one's may not be real.", "The ground state leaves out spin–orbit coupling, which is strong on Rh, and can change or remove the moments, and with them the order and any gap."]}, "run_times": {"this_property": ["PBEsol single point (4 atoms, 243 k-points, spin-polarised): 5 s on 4 vCPUs (AMD EPYC).", "PBEsol relaxation, 2 runs (4 atoms, 6 steps): 8 s (980 k-points) and 17 s (5,000 k-points) on 4 vCPUs (AMD EPYC).", "PBEsol relaxation (4 atoms, 5,000 k-points, spin-polarised, 2 steps): 7 s on 16 vCPUs (AMD EPYC).", "Together these used 3.9 vCPU-minutes."]}}